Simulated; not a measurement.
{"formula": "PtAu3Zn8", "space_group": "Fmmm", "property": "plasma frequency and Fermi velocity", "method": {"name": "r²SCAN", "program": "The DFT code and BoltzTraP2 26.3.1", "known_error": "In our tests on 28 metals, its plasma frequencies missed the measured ones by 13% in the median and were mostly too high, most of all in the magnets Fe and FeSn, at 1.7 and 2.6 times the measured."}, "notes": ["BoltzTraP2 interpolated the bands from 2970 irreducible k-points. The sums over the Fermi surface are at 300 K, without spin–orbit coupling. The plasma frequency is Drude's, unscreened. All electrons are taken to have one mean free path λ, which isn't calculated. Correlations that make electrons heavier are left out."], "structure": {"cell": {"a": 7.026, "b": 8.746, "c": 13.445}, "sites": [["Pt", "4a", 0, 0, 0], ["Au", "4b", 0, 0, 0.5], ["Au", "8f", 0.25, 0.25, 0.25], ["Zn", "16m", 0, 0.2459, 0.1027], ["Zn", "16n", 0.2437, 0, 0.1427]], "relaxed_in": "r²SCAN", "starting_structure": "a calculated one from the Alexandria database"}, "values": {"plasma_frequency_eV": 7.24, "rms_fermi_velocity_1e5_m_per_s": 10.3, "resistivity_times_mean_free_path_1e-16_ohm_m2": 10.6, "lowest_plasma_frequency_eV": 6.26, "highest_plasma_frequency_eV": 7.81, "resistivity_times_mean_free_path_along_best_axis_1e-16_ohm_m2": 9.33, "resistivity_times_mean_free_path_along_worst_axis_1e-16_ohm_m2": 13.3}, "ground_state": {"method": "r²SCAN", "program": "dft", "energy_above_hull_meV_per_atom": 49, "magnetic_order": "none"}, "notes_on_the_results": {"notes": ["The plasma frequency is 7.81 eV along c, 7.54 along b and 6.26 along a, with a root mean square of 7.24. On their own k-mesh, these sums have 0.32 states per eV and atom at the Fermi level.", "The resistivity times λ is 9.33 × 10⁻¹⁶ Ω m² along c, 9.87 along b and 13.3 along a, with a harmonic mean of 10.6."]}, "run_times": {"this_property": ["r²SCAN single point with band energies, 11 runs (12 atoms, 245 k-points): from 8 s (bands at 79 k-points) to 92 s (bands at 498 k-points) on 16 vCPUs, summing to 5.9 min.", "BoltzTraP2, band interpolation and Boltzmann transport, 5 runs (12 atoms, 6 bands): from 17 s (79 irreducible k-points) to 1.7 min (2,970 irreducible k-points) on 4 vCPUs (AMD EPYC), summing to 3.0 min.", "Together these used 1.8 vCPU-hours."]}}